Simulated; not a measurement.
{"formula": "Rb2PtC2", "space_group": "P-3m1", "property": "electronic permittivity and Born charges", "method": {"name": "HSE06 perturbation theory, with the ions held, on the structure from r²SCAN", "program": "our DFT code", "known_error": "In our tests of HSE06 on 19 crystals without moments, the electronic permittivity was typically 2% from the measured one, and at worst 35% too low."}, "notes": ["The indices and the reflectance, at normal incidence, hold well below the gap and above the vibrations, and the polarisability is by Clausius and Mossotti's relation. A single permittivity is a mean over directions, and the single index and the reflectance follow from the mean electronic permittivity. The principal indices are listed lowest first, and the birefringence is their spread.", "Tensors have x along a and y in the plane of a and b, and a Born tensor is that of the atom at its site's listed position, with a row for each direction of the field.", "The structure's stability wasn't tested in HSE06.", "The values leave out spin–orbit coupling.", "The remaining notes are on the crystal's structure and ground state.", "In an intermetallic compound, boride, carbide or silicide of a transition metal, the gap in r²SCAN can be too wide as well as too narrow.", "With spin–orbit coupling a gap in r²SCAN is usually too narrow, so it needn't be nearer the real one than the gap without."], "caution": "Some of these results are doubtful; see the notes after them.", "values": {"electronic_permittivity": 5.29, "refractive_index": 2.3, "principal_refractive_indices": [1.787, 1.787, 3.077], "birefringence": 1.29, "reflectance_below_the_gap": 0.155, "electronic_polarisability_Å3_per_formula_unit": 18.4, "electronic_permittivity_tensor": [[3.19, 0, 0], [0, 3.19, 0], [0, 0, 9.47]], "born_charges_e": [{"site": "Rb", "mean": 1.16, "tensor": [[1.25, 0, 0], [0, 1.25, 0], [0, 0, 0.98]]}, {"site": "Pt", "mean": -1.98, "tensor": [[-1.34, 0, 0], [0, -1.34, 0], [0, 0, -3.28]]}, {"site": "C", "mean": -0.17, "tensor": [[-0.58, 0, 0], [0, -0.58, 0], [0, 0, 0.67]]}]}, "structure": {"cell": {"a": 5.397, "c": 5.207}, "sites": [["Rb", "2d", "1/3", "2/3", 0.281], ["Pt", "1a", 0, 0, 0], ["C", "2c", 0, 0, 0.3784]], "relaxed_in": "r²SCAN", "starting_structure": "a measured one from the Crystallography Open Database"}, "ground_state": {"method": "r²SCAN", "program": "our DFT code", "energy_above_hull_meV_per_atom": 0, "magnetic_order": "none"}, "repeats": [{"of": "the electrons' response", "report": ["VASP calculated the response to a field from finite fields in HSE06, on the structure from r²SCAN.", "Electronic permittivity ε∞, with the ions held: 3.19 in the plane of a and b and 9.29 along c, with a mean of 5.22. Well below the gap and above the vibrations, the mean gives a refractive index of 2.285, and the birefringence is 1.263, with the higher index for a field along c.", "Born charges in e, as means over directions: Rb +1.16, Pt −1.99 (principal values −3.26, −1.35 and −1.35), C −0.17 (principal values −0.58, −0.58 and +0.65).", "VASP's response to a field is on a fixed k-mesh, and unlike our DFT code's has no test of its own error. We set its finite fields up to 2.5 times as strong as those from which VASP warns of tunnelling."]}], "notes_on_the_results": {"notes": ["Where the gap without exact exchange is narrow or closed, as it is here, HSE06's electronic permittivity can be far off."]}, "run_times": {"this_property": ["Our DFT code, HSE06 single point (5 atoms, 80 k-points): 8 s on 16 vCPUs (Intel Xeon).", "Our DFT code, HSE06 DFPT permittivity and Born charges with their ground state (5 atoms, 80 k-points, 1,200-point k-mesh for the field's response in a reduced basis, 2,016-point k-mesh for the sum of the electric susceptibility, 3×3×3 k-mesh for the exact exchange in that response): 4.0 min on 16 vCPUs (AMD EPYC).", "Together these used 66 vCPU-minutes."]}}